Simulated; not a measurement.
{"fragment": "SiF4", "formula": "SiF4", "covered_by": "F*, 18 in the cell, or 14.5 a nm²", "face": "tetragonal MoSi₂(112)", "about": "Part of a network of reactions for the thermal atomic layer deposition of MoSi2 on itself. The slab was cut from the crystal at rev-vdW-DF2's lattice (a = 3.215, c = 7.867 Å), and is 8.3 Å thick, with its lowest 57% of atoms held and Si outermost. In rev-vdW-DF2 it had the lowest surface energy of 19 endings of 9 low-index faces that aren't polar, each in its smallest cell, at chemical potentials midway between those of the film's equilibria with its two neighbouring solids. In rev-vdW-DF2's tests of this slab with Cl, CO and an adatom, a finer k-mesh than the energies' moved an energy of adsorption by up to 0.02 eV (1.8%), a wider cell (where the site was the same) by 0.03 eV (2.3%), and more held layers by 0.09 eV (7.4%), where the percentages are of those energies' mean size. Its outer atoms shift off their symmetric places, in patterns that lie within 0.02 eV a cell of one another. The film is taken to be this form of the crystal, though it may grow in another, or be amorphous.", "method": "Plane-wave PAW DFT in our DFT code. rev-vdW-DF2 made the structures and vibrations, from starts that learned potentials proposed, and r²SCAN+rVV10, optB88-vdW and RPBE are single points on those structures. optB88-vdW is close kin to rev-vdW-DF2, so their agreement shows little. RPBE has no dispersion, so it binds large fragments too weakly, to the slab and to each other. A star marks what is adsorbed. Energies are electronic, with no zero-point energy unless they say so. PET-MAD ran with D3 dispersion. The slab is Mo24Si60, with its lowest 48 atoms held, in a cell of 1.24 nm² by 27.5 Å, with a dipole correction. Its k-mesh is 2×2 shifted for structures and 3×3 for energies, which are extrapolated from a Gaussian smearing of 0.2 eV. Each energy had a search for lower electronic states. rev-vdW-DF2's also tested for a magnet, and the other methods have spin only where it found one. In a bond or a structure the slab's atoms are marked (s) and the layer's (l), and z is from the slab's highest atom under the layer alone. Atoms count as bonded within 1.22 times the sum of their covalent radii plus 0.1 Å, and hollows of different stacking aren't told apart. Wavenumbers are with the slab held still, so by the reduced mass the stretch of a bond to one of its atoms is too low, by up to about half where that atom is much the lighter. The layer is held still too, so the stretch of a heavy atom's bond to one of its light atoms can be several times too low. The layer's copies are spectators, and whatever the equation names is added to them. Every structure has that same count, which stay whole on the slab but are arranged anew, and its energy is taken against the layer alone, as its own search arranged it, which needn't be the lowest way. What is added can squeeze the spectators into the rest of a small cell, which can cost more than on a wide face at this coverage. Only a metal atom that is added, bare or in a complex, may bond to spectators, and not if one of its ligands is their like. Any other bond to one counts as another species, and so as another step. Whether such a layer would form, or last at a process's temperature, isn't tested here.", "the_layer_alone_in_rev-vdW-DF2": {"copies_by_their_bonds": {"F to 1 Si": 13, "F to 1 Mo and 1 Si": 3, "F to 2 Si": 2}, "it_rebuilds_the_face": "It moves atoms of the slab by up to about 1.5 Å."}, "known_errors": ["Against 9 binding energies of H, O and small molecules on Ru, Rh and Ir, derived from measurements, the mean absolute error was 0.33 eV (29% of the mean size) in rev-vdW-DF2, 0.49 (43%) in r²SCAN+rVV10, 0.33 (29%) in optB88-vdW and 0.29 (25%) in RPBE. In rev-vdW-DF2, all of them were too strong. RPBE's error is mostly that of NH₃ and two alkanes, which it binds too weakly or not at all. In rev-vdW-DF2, 7 differences between them of over 0.2 eV (0.61 on average) were 25% off, and 100% had the right sign. So rev-vdW-DF2 missed our pass mark (0.2 eV and 25%, with differences under 50% off and 85% right in sign). Trends between faces are barely tested. No measured case had a halogen, a precursor or a large ligand, or was on Mo or a compound.", "That check is of clean faces. Among spectators only two values were checked, water's binding among O on Ru and CO's barrier to burning among O on Rh (with 0.44 of a layer, against the measured 0.5), and the mean absolute error was 0.18 eV (20% of the mean size) in rev-vdW-DF2, 0.33 (37%) in r²SCAN+rVV10, 0.18 (21%) in optB88-vdW and 0.27 (30%) in RPBE. These are too few for a pass.", "A lower arrangement may exist. A fragment that is no step's reactant has seldom had such a start.", "Of 161 random states and tops on covered faces, a search twice as long from another seed found one lower by over 0.1 eV for 29 (18%), by 1.12 eV at most, and only a higher one for 25. It found one for 1 of the 2 that had none.", "In 14 random cases with no spin in the narrower cells, VASP's r²SCAN+rVV10 gave the saddles' heights over their two ends within 0.008 eV of this program's on average (1.0% of their mean size), and 0.04 eV at worst."], "search": "The learned potential PET-MAD relaxed 56 starts, and then 32 changes to the lowest. The starts brought the free molecule down onto the layer or into a hole in it, or took its poses from the clean face, so a lower form may lie behind a barrier. Some were set aside, as one of the slab's atoms left its site (16 starts). Another learned potential relaxed the lowest again. DFT relaxed 6 of the proposed structures.", "reaction": "SiF4(g) → SiF4*", "its_energy_eV": {"covered": {"rev-vdW-DF2": -0.33, "r²SCAN+rVV10": -0.4, "optB88-vdW": -0.46, "RPBE": 0.09, "range": "0.55 eV, 172% of their mean size (0.13 eV without RPBE)", "signs": "differ, but only by RPBE's"}, "clean": {"rev-vdW-DF2": -0.22, "r²SCAN+rVV10": -0.26, "optB88-vdW": -0.29, "RPBE": 0.08}}, "rise_from_the_clean_face_eV": {"rev-vdW-DF2": -0.11, "r²SCAN+rVV10": -0.14, "optB88-vdW": -0.17, "RPBE": 0.02, "range": "0.19 eV, 173% of their mean size (0.06 eV without RPBE)", "signs": "too near zero to tell"}, "in_rev-vdW-DF2": {"bonded": "no bond to the slab", "bonded_on_the_clean_face": "no bond to the slab", "bonds_to_the_slab_Å": "none, and the nearest contact is 2.95 Å", "own_bonds_Å": {"F1–Si2": 1.57, "Si2–F3": 1.57, "Si2–F4": 1.57, "Si2–F5": 1.59}, "bader_charge_e": -0.0, "bader_charges_e": {"F1": -0.82, "Si2": 3.32, "F3": -0.82, "F4": -0.82, "F5": -0.85}, "work_function_eV": {"the_layer_alone": 6.78, "with_it": 6.67}, "wavenumbers_cm-1": "14 21 35 43 53 62 251 253 361 363 371 752 943 993 997", "to_the_nearest_spectators_Å": ["F5–F(l) 2.92", "F5–F(l) 3.01", "F5–F(l) 3.09"], "structure_Å": "F1 0.00 0.00 3.38; Si2 -0.82 -1.29 3.03; F3 0.06 -2.58 3.24; F4 -2.11 -1.37 3.92; F5 -1.27 -1.22 1.51; F(l) -2.90 -2.98 -0.17; F(l) -3.73 -0.54 -0.09; F(l) -1.43 1.82 1.01"}, "doubts": ["Some of these results are doubtful; see the notes after them."], "notes_on_the_results": {"doubts": ["SiF4*, with the layer, moves an atom of the slab by about 1.37 Å, so it doesn't simply lie on the face as that was cut."]}, "run_times": ["a search for a fragment's layers with the learned potential PET-MAD (113 atoms): 2,383 s on 16 vCPUs (AMD EPYC).", "anneals by molecular dynamics, and relaxations with a learned potential, and not DFT (102 atoms): 85 s on one shared H100.", "relaxations with a learned potential, and not DFT, 2 runs (102 to 107 atoms): 2 to 3 s each on one shared H100.", "rev-vdW-DF2 relaxation of a slab in our DFT code, 11 runs (102 to 107 atoms): 45 to 432 s each on 16 vCPUs (AMD EPYC, Intel Xeon).", "rev-vdW-DF2 single point on a slab in our DFT code, with a search for lower electronic states, 6 runs (102 to 107 atoms): 29 to 292 s each on 16 vCPUs (AMD EPYC, Intel Xeon).", "a search for a fragment's poses with the learned potential PET-MAD (89 atoms): 255 s on 16 vCPUs (AMD EPYC).", "a search for a fragment's poses among spectators with the learned potential PET-MAD (107 atoms): 551 s on 16 vCPUs (AMD EPYC).", "r²SCAN+rVV10 single point on a slab in our DFT code, with a search for lower electronic states, 3 runs (102 to 107 atoms): 137 to 165 s each on 16 vCPUs (AMD EPYC).", "optB88-vdW single point on a slab in our DFT code, with a search for lower electronic states, 3 runs (102 to 107 atoms): 39 to 64 s each on 16 vCPUs (AMD EPYC, Intel Xeon).", "RPBE single point on a slab in our DFT code, with a search for lower electronic states, 3 runs (102 to 107 atoms): 32 to 43 s each on 16 vCPUs (AMD EPYC).", "rev-vdW-DF2 force constants of an adsorbate by finite differences in our DFT code (107 atoms): 465 s on 16 vCPUs (AMD EPYC)."]}